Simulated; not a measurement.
{"formula": "Ta2NbMo5", "space_group": "I4/mmm", "property": "electric field gradients and quadrupole couplings", "method": {"name": "r²SCAN", "program": "dft", "known_error": "In our tests on 74 crystals, 83 quadrupole couplings of various elements lay typically 10% from the measured ones, and within 25% four times in five, though small ones can be far off."}, "notes": ["The gradients are for atoms at rest. Vzz is the tensor's principal value of largest size. A coupling is the size of eQVzz/h, for the isotope's tabulated quadrupole moment Q (Stone, IAEA, INDC(NDS)-0833, 2021). A site's number counts its element's sites in the structure's order.", "Spin–orbit coupling is left out, which can move the gradients at and beside Ta. In our tests it moved some heavy elements' by next to nothing, and Bi's in Bi₂Se₃ by over half."], "caution": "Some of these results are doubtful; see the notes after them.", "values": {"sites": {"Ta": {"Vzz_1e21_V_per_m2": 1.71, "asymmetry": 0.0, "isotope": "181Ta", "quadrupole_coupling_size_MHz": 131, "highest_NQR_line_MHz": 28.0}, "Nb": {"Vzz_1e21_V_per_m2": -1.81, "asymmetry": 0.0, "Vzz_axis": "along c", "isotope": "93Nb", "quadrupole_coupling_size_MHz": 14.0, "highest_NQR_line_MHz": 2.33}, "Mo1": {"Vzz_1e21_V_per_m2": 0.3, "asymmetry": 0.0, "isotope": "95Mo", "quadrupole_coupling_size_MHz": 0.16, "highest_NQR_line_MHz": 0.048}, "Mo2": {"Vzz_1e21_V_per_m2": 1.03, "asymmetry": 0.78, "isotope": "95Mo", "quadrupole_coupling_size_MHz": 0.549, "highest_NQR_line_MHz": 0.15}}}, "structure": {"cell": {"a": 4.527, "c": 12.791}, "sites": [["Ta", "4e", 0, 0, 0.2495], ["Nb", "2a", 0, 0, 0], ["Mo", "2b", 0, 0, 0.5], ["Mo", "8g", 0, 0.5, 0.1234]], "relaxed_in": "r²SCAN", "starting_structure": "a calculated one from the Alexandria database"}, "ground_state": {"method": "r²SCAN", "program": "dft", "energy_above_hull_meV_per_atom": 16, "magnetic_order": "none"}, "notes_on_the_results": {"notes": ["By Löwdin's projections, Nb's d orbitals hold 4.30 electrons, and dxy + dx²−y² − (dxz + dyz)/2 − dz² is 0.00, with z along the axis of Vzz. These counts move charge from anions to cations, so they compare only between sites with like neighbours, and to about 0.03 electron. A positive imbalance makes Vzz more positive, but uneven p orbitals, which aren't counted, often outweigh it.", "At Ta, Mo1 and Mo2, a coarser mesh of k-points may change the gradient by up to a quarter, or by 0.04 × 10²¹ V/m² where it is small."]}, "run_times": {"this_property": ["r²SCAN single point with electric field gradients (8 atoms, 3,087 k-points): 10 s on 16 vCPUs (AMD EPYC).", "r²SCAN single point with electric field gradients (8 atoms, 1,600 k-points): 19 s on 4 vCPUs (AMD EPYC).", "r²SCAN single point (8 atoms, 800 k-points): 17 s on 4 vCPUs (AMD EPYC).", "Together these used 5.1 vCPU-minutes."]}}